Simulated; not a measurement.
{"formula": "Sr2La2Cr3MoO12", "space_group": "C2/m", "property": "orbital make-up of the electronic states", "method": {"name": "r²SCAN+U (U = 1 eV on Cr and 2.7 eV on Mo), with Löwdin's projections of the states", "program": "our DFT code", "known_error": "In our tests on eleven compounds of Cr to Ni, VASP's U, which acts on other orbitals than our DFT code's, gave the d states 1 to 9 points more of the valence edge, in one made the lowest empty state another band's, and moved the d states' centre up by up to 0.4 eV and the anion's p down by up to 0.6 in the five where those were compared, while another choice of orbitals often changes a share by 10 to 60% of itself."}, "notes": ["Our DFT code projects the states on free atoms' orbitals, made orthogonal by Löwdin's method, and our own script averages over energy, so counts and shares are approximate.", "A shell's centre is the mean energy of the middle 80% of its filled states, over all its element's atoms, and its marks are the means around their 10% and 90% points. Its count includes its share of the bonds, so a formally empty shell has one too.", "What a shell has below the lowest energy that is counted, as in the 2s bands of N, O and F, is left out, so its count can be short.", "Energies are from the valence-band top, and states are counted down to −12 eV. A shell may have gaps between its marks, so its centre is a mean and needn't be a level. Weight in a distant band can pull a mark far out, and the centre too.", "The U lowers the filled states of the shell that it acts on and raises the empty ones, so these figures depend on its size.", "The shares of the highest filled and the lowest empty state are means over any states that are degenerate with them. Those within 0.3 eV can differ, since a flatter band nearby can outweigh that state.", "The rest of the states lies in shells that aren't named, such as most elements' outer s, or in no orbital, as between the atoms. Most metals' empty p shells aren't projected on, so their neighbours' counts and shares take in part of that weight.", "The empty d shell of Sr is projected on for the shares, and not for the counts.", "The d shells of Sr and La are wide enough to take in part of the neighbours' states, so their weight in the filled states can be too high.", "The f shell of La is empty in the free atom, so its count is mixed in from other states, and its weight in the filled states depends much on the projection.", "The remaining notes are on the crystal's structure and ground state.", "The gap in r²SCAN+U may be too narrow, but a U on Mo or W can also open a gap in a crystal that is really a metal.", "r²SCAN+U can choose the wrong magnetic order, or give one to a crystal that really has none."], "caution": "The crystal's structure or ground state is in some doubt; see the notes after the results.", "structure": {"cell": {"a": 9.51, "b": 5.531, "c": 9.539, "beta": 108.16}, "sites": [["Sr", "4i", 0.1213, 0, 0.3649], ["La", "4i", 0.3765, 0, 0.1199], ["Cr", "2a", 0, 0, 0], ["Cr", "4i", 0.2516, 0, 0.7529], ["Mo", "2d", 0, 0.5, 0.5], ["O", "4i", 0.1584, 0, 0.9074], ["O", "4i", 0.352, 0, 0.5952], ["O", "8j", 0.1059, 0.2566, 0.1371], ["O", "8j", 0.1128, 0.2545, 0.6454]], "relaxed_in": "r²SCAN+U (U = 1 eV on Cr and 2.7 eV on Mo)", "starting_structure": "a calculated one from the Materials Project"}, "values": {"filled_shells": {"La 5d": {"electrons_per_atom": 1.1, "centre_eV": -3.95, "lower_mark_eV": -5.7, "upper_mark_eV": -1.6}, "La 4f": {"electrons_per_atom": 0.2, "centre_eV": -2.99, "lower_mark_eV": -5.1, "upper_mark_eV": -1.1}, "Cr 3d": {"electrons_per_atom": 4.1, "centre_eV": -2.82, "lower_mark_eV": -5.4, "upper_mark_eV": -0.6}, "Mo 4d": {"electrons_per_atom": 3.5, "centre_eV": -5.2, "lower_mark_eV": -6.7, "upper_mark_eV": -0.8}, "O 2p": {"electrons_per_atom": 5.0, "centre_eV": -3.74, "lower_mark_eV": -5.9, "upper_mark_eV": -1.8}}, "shares_within_0.3_eV_of_the_valence_band_top_percent": {"O 2p": 46, "Mo 4d": 40, "Cr 3d": 7, "La 5d": 3, "Sr 4d": 1, "La 4f": 1, "the rest": 2}, "shares_within_0.3_eV_of_the_conduction_band_bottom_percent": {"Mo 4d": 61, "O 2p": 23, "Cr 3d": 8, "Sr 4d": 3, "La 5d": 1, "the rest": 3}, "shares_of_the_highest_filled_state_percent": {"O 2p": 47, "Mo 4d": 39, "Cr 3d": 8, "La 5d": 3, "La 4f": 1, "Sr 4d": 1, "the rest": 2}, "shares_of_the_lowest_empty_state_percent": {"Mo 4d": 60, "O 2p": 22, "Cr 3d": 10, "Sr 4d": 3, "La 5d": 2, "the rest": 2}, "other_spins_edge_below_the_valence_band_top_eV": 0.46, "other_spins_edge_above_the_conduction_band_bottom_eV": 0.7, "top_and_bottom_have_opposite_spins": false}, "ground_state": {"method": "r²SCAN+U", "program": "our DFT code", "energy_above_hull_meV_per_atom": 6, "magnetic_order": "ferrimagnetic"}, "notes_on_the_results": {"notes": ["The remaining notes are on the crystal's structure and ground state.", "The electrons with a U may settle in several states, and this is the lowest that a search found in this cell."]}, "run_times": {"this_property": ["Our DFT code, r²SCAN+U single point with density of states, 2 runs (20 atoms, 108 k-points, 864-point k-mesh for the density of states, spin-polarised): 91 s to 2.0 min each on 16 vCPUs (AMD EPYC).", "Of these, the runs added for the analysis of the shells (methods run: r²SCAN+U) used 24 vCPU-minutes.", "Of these, the runs added for the analysis of the band edges (methods run: r²SCAN+U) used 32 vCPU-minutes.", "A calculation may also rest on runs that weren't added for it."]}}